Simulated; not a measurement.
{"material": "amorphous Si₇₉B₁₂Ba₉ oxynitride with 19% N", "family": "silicate glasses and oxynitrides", "design": {"base": "Si", "second": "Ba", "second_percent": 9, "third": "B", "third_percent": 12, "fourth": null, "fourth_percent": 0, "nitrogen": 19}, "nominal_atomic_percent": {"B": 4.46, "Ba": 3.35, "N": 11.94, "O": 50.88, "Si": 29.37}, "method": "The learned potential PET-MAD-S 1.6 cooled 6 melts of about 98 atoms (starting temperature 4000 to 4400 K) at 110 to 120 K/ps, with its pressure corrected to DFT's, to 45% of their starting temperature, and then to 300 K in a few ps. r²SCAN+rVV10 then relaxed each glass's atoms and volume at 0 K. Springs kept the hot anions from pairing. So fast a quench leaves more disorder than a real glass has, and the composition may really crystallise or unmix. VASP then calculated the cells in r²SCAN+rVV10 at one k-point, without spin. A cell counts as relaxed if no force is over 0.15 eV/Å. A learned potential proposes how the ions follow a strain or a field, and directions in which it slides are pinned. That can leave one cell's modulus a fifth too high. The moduli are Voigt's averages, an upper bound. Neighbours are counted within 1.32 times the cation's usual distance to its three nearest anions, and their means are over the cations. The mean bond length averages each kind of bond's median. The formation energy is from the elements' crystals and molecules, whose runs had their own cutoff and k-meshes, with no correction. The electrons' responses are plain r²SCAN's. The spectrum is of independent electrons on a finer mesh, with the empty bands raised by HSE06's shift. Tauc's line is fitted where α is 30,000 to 200,000 per cm, and no gap is given where it ends well below the cells' lowest transitions. The index is at 633 nm, from ε∞ in a finite field, with that spectrum's dispersion.", "check_against_measurements": {"summary": "Against measurements on dense films and bulk glasses of oxides and oxynitrides, this method's mean error, and its root-mean-square error in a change, were: density 1% low and 5% (45 cases); Young's modulus 18% low and 21% (29 cases); index 1% high and 3% (34 cases); dielectric constant κ 3% low and 37% (76 cases); Tauc gap 13% low and 23% (31 cases, and 1 with no value). Over amorphous materials of all sorts, they were 1% high and 2% for 50 bond lengths, and 1% high and 13% for 53 coordination numbers. No formation energy or thermal conductivity was compared.", "properties": {"density": {"bar": "met", "least_change_taken_as_resolved": "12%"}, "Young's modulus": {"bar": "missed, with an error in a change of 21% (23% among films), against a bar of 11% and 64% for predicting no change", "least_change_taken_as_resolved": "26%"}, "refractive index": {"bar": "missed, with an error in a change of 4.1% among films, against a bar of 3.5% and 19% for predicting no change", "least_change_taken_as_resolved": "7%"}, "dielectric constant κ": {"bar": "missed, with an error in a change of 37% (45% among films), against a bar of 15% and 90% for predicting no change", "least_change_taken_as_resolved": "57%"}, "Tauc gap": {"bar": "missed, with an error in a change of 23%, against a bar of 9% and 39% for predicting no change", "least_change_taken_as_resolved": "26%"}, "mean bond length": {"bar": "missed, with an error in a change of 2.7% among films, against a bar of 2% and 22% for predicting no change", "least_change_taken_as_resolved": "4%"}, "mean coordination number": {"bar": "missed, with an error in a change of 13% (15% among films), against a bar of 10% and 69% for predicting no change", "least_change_taken_as_resolved": "17%"}}}, "caution": "Some of these results are doubtful; see the notes after them.", "density_g_per_cm3": {"mean": 2.74, "standard_error": 0.049, "cells": 6}, "youngs_modulus_gpa": {"mean": 78.129, "standard_error": 3.483, "cells": 5}, "refractive_index": {"mean": 1.599, "standard_error": 0.002, "cells": 4}, "static_dielectric_constant": {"mean": 5.661, "standard_error": 0.092, "cells": 4}, "tauc_gap_ev": {"mean": 5.69, "standard_error": 0.135, "cells": 4}, "mean_coordination": {"mean": 4.178, "standard_error": 0.045, "cells": 6}, "mean_bond_length_angstrom": {"mean": 1.828, "standard_error": 0.021, "cells": 6}, "formation_energy_ev_per_atom": {"mean": -2.546, "standard_error": 0.014, "cells": 6}, "reuss_lower_bound_on_youngs_modulus_gpa": 62.878, "neighbours": {"B": {"N": {"number": 0.846, "median_distance_angstrom": 1.45}, "O": {"number": 2.077, "median_distance_angstrom": 1.369}}, "Ba": {"N": {"number": 1.55, "median_distance_angstrom": 2.801}, "O": {"number": 5.75, "median_distance_angstrom": 2.911}}, "N": {"B": {"number": 0.314, "median_distance_angstrom": 1.45}, "Ba": {"number": 0.443, "median_distance_angstrom": 2.801}, "Si": {"number": 2.329, "median_distance_angstrom": 1.718}}, "O": {"B": {"number": 0.18, "median_distance_angstrom": 1.369}, "Ba": {"number": 0.383, "median_distance_angstrom": 2.911}, "Si": {"number": 1.767, "median_distance_angstrom": 1.632}}, "Si": {"N": {"number": 0.942, "median_distance_angstrom": 1.718}, "O": {"number": 3.064, "median_distance_angstrom": 1.632}}}, "spectrum": {"note": "Near and below the gap it includes the defect states that so fast a quench leaves.", "photon_energy_ev": [4.7, 5.2, 5.7, 6.2, 6.7, 7.2, 7.7, 8.2, 8.7], "epsilon_2": [0.006, 0.021, 0.039, 0.102, 0.214, 0.371, 0.665, 0.909, 1.181]}, "notes_on_the_results": {"known_limit": "Over the 6 cells of amorphous Si₇₉B₁₂Ba₉ oxynitride with 19% N, 3 of the 26 B atoms have only two neighbours. The learned potential's fast quench often leaves such atoms, so boron's coordination here, and the properties that depend on it, needn't be a real glass's.", "remarks": ["Cell 5 gave no elastic constants. They came out unstable, which this method's noise can cause.", "HSE06's highest filled and lowest empty levels at Γ, which may be a defect's, lie 4.66, 4.27, 4.73, 4.58 eV apart in the cells. It puts the six levels on each side of the gap 0.95 eV further apart, on average, than r²SCAN does.", "Tauc's line is fitted to the cells' mean r²SCAN spectrum of independent electrons, raised by that much, where α is 30,000 to 200,000 cm⁻¹. α first reaches 10,000 cm⁻¹ at 5.95 eV and 100,000 cm⁻¹ at 7.40 eV.", "The cells' own indices are 1.604, 1.599, 1.593, 1.599, and those cells' mean density is 2.731 g/cm³."]}, "run_times": ["melt and quench on the learned potential PET-MAD-S 1.6 (with VASP's single points, to correct its pressure), 6 runs (97 to 100 atoms): 4,693 to 6,536 s each on 4 vCPUs (AMD EPYC, Intel Xeon).", "r²SCAN+rVV10 relaxation in VASP, 6 runs (97 to 100 atoms): 374 to 1,144 s each on 16 vCPUs (AMD EPYC, Intel Xeon).", "r²SCAN response to a field in VASP, 4 runs (97 to 100 atoms): 850 to 2,157 s each on 16 vCPUs (AMD EPYC, Intel Xeon).", "r²SCAN+rVV10 force constants in VASP, 4 runs (97 to 100 atoms): 676 to 826 s each on 16 vCPUs (AMD EPYC, Intel Xeon).", "r²SCAN+rVV10 elastic constants in VASP, 5 runs (97 to 100 atoms): 1,018 to 1,934 s each on 16 vCPUs (AMD EPYC, Intel Xeon).", "HSE06 levels in VASP, 4 runs (97 to 100 atoms): 168 to 284 s each on 16 vCPUs (AMD EPYC, Intel Xeon).", "r²SCAN optical spectrum in VASP, 4 runs (97 to 100 atoms): 441 to 953 s each on 16 vCPUs (AMD EPYC, Intel Xeon).", "r²SCAN response to a field in VASP (again, by damped steps, as the Born charges had missed their sum rule) (99 atoms): 1,830 s on 16 vCPUs (AMD EPYC).", "r²SCAN+rVV10 elastic constants in VASP, with no result: 879 s on 16 vCPUs (AMD EPYC)."]}